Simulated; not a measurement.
{"step": "MoH2Cp2* + H* → MoH2(Cp)* + CpH*", "covered_by": "H*, 8 in the cell, or 4.6 a nm²", "abbreviations": {"CpH": "cyclopentadiene, C5H6", "Cp": "cyclopentadienyl, C5H5"}, "face": "Mo(110)", "about": "Part of a network of reactions for the thermal atomic layer deposition of Mo on itself. The slab was cut from the crystal at rev-vdW-DF2's lattice (a = 3.149 Å), and is 6.7 Å thick, with its lowest 50% of atoms held. In rev-vdW-DF2's tests of this slab with Cl, CO and an adatom, a finer k-mesh than the energies' moved an energy of adsorption by up to 0.03 eV (1.5%), a wider cell (where the site was the same) by 0.02 eV (0.8%), and more held layers by 0.02 eV (0.9%), where the percentages are of those energies' mean size. ", "method": "Plane-wave PAW DFT in our DFT code. rev-vdW-DF2 made the structures and vibrations, from starts that learned potentials proposed, and r²SCAN+rVV10, optB88-vdW and RPBE are single points on those structures. optB88-vdW is close kin to rev-vdW-DF2, so their agreement shows little. RPBE has no dispersion, so it binds large fragments too weakly, to the slab and to each other. A star marks what is adsorbed. Energies are electronic, with no zero-point energy unless they say so. PET-MAD ran with D3 dispersion. The slab is Mo100, with its lowest 50 atoms held, in a cell of 1.75 nm² by 25 Å, with a dipole correction. Its k-mesh is 2×2 shifted for structures and 3×3 for energies, which are extrapolated from a Gaussian smearing of 0.2 eV. Each energy had a search for lower electronic states. rev-vdW-DF2's also tested for a magnet, and the other methods have spin only where it found one. In a bond or a structure the slab's atoms are marked (s) and the layer's (l), and z is from the slab's highest atom under the layer alone. Atoms count as bonded within 1.22 times the sum of their covalent radii plus 0.1 Å, and hollows of different stacking aren't told apart. Wavenumbers are with the slab held still, so by the reduced mass the stretch of a bond to one of its atoms is too low, by up to about half where that atom is much the lighter. The layer is held still too, so the stretch of a heavy atom's bond to one of its light atoms can be several times too low. The layer's copies are spectators, and whatever the equation names is added to them. Every structure has that same count, which stay whole on the slab but are arranged anew, and its energy is taken against the layer alone, as its own search arranged it, which needn't be the lowest way. What is added can squeeze the spectators into the rest of a small cell, which can cost more than on a wide face at this coverage. Only a metal atom that is added, bare or in a complex, may bond to spectators, and not if one of its ligands is their like. Any other bond to one counts as another species, and so as another step. Whether such a layer would form, or last at a process's temperature, isn't tested here. Each reactant and product is at its lowest found, in a cell of its own with the whole layer. But MoH2Cp2* was sought by landing the free molecule, so a lower form may lie behind a barrier. A path may pass through such a form, and the values still count from the given one.", "the_layer_alone_in_rev-vdW-DF2": {"copies_by_their_bonds": {"H to 3 Mo": 8}}, "search": "The learned potential PET-MAD began 32 scans, tried tops in 48 further arrangements of the spectators, and refined the lowest. A further search put DFT's top on the clean face among the spectators. DFT tried only the lowest few paths, and a lower one may exist. Moves between sites, of the spectators too, are taken to be faster than the step.", "known_errors": ["Against 15 barriers of small molecules on Ru, Rh, Ir and NiAl, derived from measurements (three are those of functionals that match molecular beams, one of them RPBE), the mean absolute error was 0.41 eV (46% of the mean size) in rev-vdW-DF2, 0.50 (55%) in r²SCAN+rVV10, 0.35 (39%) in optB88-vdW and 0.16 (18%) in RPBE. On average rev-vdW-DF2 put the 7 from the gas 0.56 eV (77%) too low, the 5 splittings on the surface 0.29 eV (31%) too low and the 3 recombinations 0.28 eV (22%) too high. In rev-vdW-DF2, 29 differences between them of over 0.2 eV (0.87 on average) were 58% off, and 86% had the right sign. So rev-vdW-DF2 missed our pass mark (0.2 eV and 25%, with differences under 50% off and 85% right in sign). RPBE met it. Trends between faces are barely tested. No measured case had a halogen, a precursor or a large ligand, or was on Mo or a silicide.", "In all 26 whole reactions that were checked against tabulated enthalpies (of metal halides, carbonyls and RuO₄), all four methods put the way from the gaseous precursor to the film too far uphill, by a mean 1.6 to 1.9 eV a molecule (47% to 57% of the mean size). Their spread doesn't show this error, and how it's shared among the steps is unknown.", "That check is of clean faces. Among spectators only two values were checked, water's binding among O on Ru and CO's barrier to burning among O on Rh (with 0.44 of a layer, against the measured 0.5), and the mean absolute error was 0.18 eV (20% of the mean size) in rev-vdW-DF2, 0.33 (37%) in r²SCAN+rVV10, 0.18 (21%) in optB88-vdW and 0.27 (30%) in RPBE. These are too few for a pass.", "A lower arrangement may exist. A fragment that is no step's reactant has seldom had such a start.", "Of 161 random states and tops on covered faces, a search twice as long from another seed found one lower by over 0.1 eV for 29 (18%), by 1.12 eV at most, and only a higher one for 25. It found one for 1 of the 2 that had none.", "In 14 random cases with no spin in the narrower cells, VASP's r²SCAN+rVV10 gave the saddles' heights over their two ends within 0.008 eV of this program's on average (1.0% of their mean size), and 0.04 eV at worst."], "outcome": "The top is a saddle that was converged on DFT's forces, with a negative curvature along its mode. DFT relaxations from its two sides gave the structures before and after it. Those could stop at 0.05 eV/Å, so either may be a shelf and no true minimum. It's the highest point of a path of several stages, not all of which DFT followed.", "top_above_the_reactants_eV": {"covered": {"rev-vdW-DF2": 1.16, "r²SCAN+rVV10": 1.25, "optB88-vdW": 1.08, "RPBE": 1.04, "range": "0.21 eV, 19% of their mean size (0.17 eV without RPBE)"}, "clean": {"rev-vdW-DF2": 1.1, "r²SCAN+rVV10": 1.16, "optB88-vdW": 1.01, "RPBE": 0.86}}, "rates": {"about": "By transition-state theory, at kT/h over the highest in free energy of the top and the two sides, with no tunnelling, diffusion or count of equivalent paths. Where two fragments meet, a constant is per site, and is to be multiplied by both coverages. The adsorbate's atoms vibrate harmonically on a rigid slab, with imaginary modes and those under 50 cm⁻¹ raised to that, which understates the entropy of what is loosely bound. They leave out the layer's own vibrations and the entropy of its arrangements. The products apart have no energy here, so no rise to them is counted.", "°C": [200, 300, 400], "forward": {"rev-vdW-DF2_zero_point_change_to_the_top_eV": 0.1, "rev-vdW-DF2_prefactor_over_the_top_at_300_°C_per_s": "9.3e+12", "log10_rate_constant_per_s": {"rev-vdW-DF2": [-0.5, 1.9, 3.5], "r²SCAN+rVV10": [-1.5, 1.0, 2.8], "optB88-vdW": [0.4, 2.6, 4.1], "RPBE": [0.8, 2.9, 4.4], "range": [2.3, 1.9, 1.6], "range_without_RPBE": [1.9, 1.6, 1.3]}}}, "in_rev-vdW-DF2": {"apart": {"MoH2Cp2*": "Mo to 4 Mo; C to 2 Mo (×4); C to 1 Mo; H to 1 Mo (×2)", "H*": "H to 3 Mo"}, "along_the_path": {"before": {"eV_against_the_top_on_the_structures_mesh": -0.25, "parting_Mo1–C6_Å": 2.44, "forming_C8–H24_Å": 1.18, "bonded": "Mo to 4 Mo; C to 1 Mo (×3); C to 2 Mo (×2); H to 1 Mo (×3)"}, "top": {"eV_against_the_top_on_the_structures_mesh": 0.0, "parting_Mo1–C6_Å": 3.04, "forming_C8–H24_Å": 1.18, "bonded": "Mo to 4 Mo; C to 1 Mo (×3); C to 2 Mo (×2); H to 1 Mo (×3)"}, "after": {"eV_against_the_top_on_the_structures_mesh": -0.14, "parting_Mo1–C6_Å": 3.54, "forming_C8–H24_Å": 1.17, "bonded": "Mo to 4 Mo; C to 2 Mo (×3); C to 1 Mo (×2); H to 1 Mo (×2); H to 2 Mo"}}, "at_the_top": {"bonds_to_the_slab_Å": {"Mo1–Mo(s)": [2.64, 2.65, 2.73, 3.15], "C2–Mo(s)": [2.21], "C4–Mo(s)": [2.39, 2.62], "C6–Mo(s)": [2.26], "C8–Mo(s)": [2.45], "C10–Mo(s)": [2.4, 2.5], "H22–Mo(s)": [1.9], "H23–Mo(s)": [1.9], "H24–Mo(s)": [1.96]}, "own_bonds_Å": {"C2–C4": 1.46, "C4–C6": 1.47, "C6–C8": 1.51, "C2–C10": 1.49, "C8–C10": 1.53, "Mo1–C12": 2.38, "Mo1–C14": 2.33, "C12–C14": 1.43, "Mo1–C16": 2.27, "C14–C16": 1.44, "Mo1–C18": 2.33, "C16–C18": 1.44, "Mo1–C20": 2.37, "C12–C20": 1.42, "C18–C20": 1.43, "Mo1–H22": 1.86, "Mo1–H23": 1.84, "C8–H24": 1.18}, "bader_charge_e": -1.35, "bader_charges_e": {"Mo1": 0.76, "C2": -0.22, "C4": -0.24, "C6": -0.22, "C8": -0.06, "C10": -0.31, "C12": -0.12, "C14": -0.12, "C16": -0.21, "C18": -0.12, "C20": -0.12}, "work_function_eV": {"the_layer_alone": 4.85, "with_it": 3.96}, "wavenumbers_cm-1": "92i 54 63 82 90 111 118 152 184 257 281 308 335 341 364 397 424 486 534 569 579 650 695 724 774 778 784 806 812 816 816 861 867 888 903 913 927 931 960 989 1012 1025 1027 1045 1058 1094 1138 1161 1181 1197 1212 1223 1262 1278 1305 1326 1339 1362 1393 1399 1552 2066 2853 2898 2931 2989 3002 3046 3129 3135 3143 3150", "to_the_nearest_spectators_Å": ["H24–H(l) 2.14", "H11–H(l) 2.69", "H19–H(l) 2.92"], "structure_Å": "Mo1 0.00 0.00 2.03; C2 3.49 -3.95 2.03; H3 3.62 -4.88 2.59; C4 2.21 -3.25 2.03; H5 1.30 -3.73 2.42; C6 2.43 -1.81 2.28; H7 1.81 -1.36 3.07; C8 3.92 -1.60 2.41; H9 4.27 -1.27 3.40; C10 4.58 -2.92 2.00; H11 5.49 -3.16 2.56; C12 0.06 0.87 4.24; H13 0.99 1.01 4.78; C14 -0.55 1.83 3.38; H15 -0.18 2.82 3.15; C16 -1.73 1.23 2.83; H17 -2.51 1.77 2.24; C18 -1.88 -0.07 3.41; H19 -2.69 -0.77 3.20; C20 -0.76 -0.29 4.26; H21 -0.56 -1.20 4.82; H22 1.66 0.80 1.76; H23 -0.27 -1.80 1.80; H24 4.25 -0.63 1.82; Mo(s) -1.59 1.10 0.11; Mo(s) -0.74 -1.50 -0.02; Mo(s) 1.15 1.19 -0.03; Mo(s) 1.97 -1.51 0.08; Mo(s) 2.89 -4.07 -0.10; Mo(s) 4.76 -1.46 0.11; Mo(s) 5.67 -3.97 0.01; H(l) 6.26 -0.52 1.09; H(l) 6.93 -4.93 1.13; H(l) -4.68 -0.54 1.08"}}, "notes": ["Some of the clean face's values are from a cell of another width."], "doubts": ["Some of these results are doubtful; see the notes after them."], "notes_on_the_results": {"doubts": ["MoH2Cp2* has a ring that lies on the surface, and holds its Mo by only one carbon, so it's well on the way to splitting.", "MoH2Cp2* on the clean face has a ring that lies on the slab, and holds its Mo by only one carbon, so it's well on the way to splitting.", "In rev-vdW-DF2 2 of 5 starts of MoH2Cp2* on the clean face didn't stay as they were. The lowest of those became MoH2(cyclo[CCHCHCHCH])(Cp)* + H*, 0.69 eV below the given state, which may be short-lived.", "On PET-MAD 19 of 64 starts of MoH2Cp2* on the clean face broke up, so it may split as it lands. Its state is only the lowest that stayed whole.", "The new bond has already formed in the minimum before this top. DFT didn't follow the way there, so the barrier may be too low.", "On the clean face, the new bond has already formed in the minimum before the top. DFT didn't follow the way there, so the barrier may be too low."]}, "run_times": ["a search for a fragment's layers with the learned potential PET-MAD (142 atoms): 2,122 s on 16 vCPUs (AMD EPYC).", "anneals by molecular dynamics, and relaxations with a learned potential, and not DFT (108 atoms): 107 s on one shared H100.", "relaxations with a learned potential, and not DFT (108 atoms): 2 s on one shared H100.", "rev-vdW-DF2 relaxation of a slab in our DFT code, 4 runs (108 atoms): 71 to 119 s each on 16 vCPUs (AMD EPYC).", "rev-vdW-DF2 single point on a slab in our DFT code, with a search for lower electronic states, 3 runs (108 to 132 atoms): 48 to 772 s each on 16 vCPUs (AMD EPYC).", "a search for a fragment's poses with the learned potential PET-MAD (123 atoms): 732 s on 16 vCPUs (AMD EPYC).", "a search for a step's saddles with the learned potential PET-MAD, 3 runs (124 to 132 atoms): 649 to 5,263 s each on 16 vCPUs (AMD EPYC).", "a search for a fragment's poses among spectators with the learned potential PET-MAD (131 atoms): 1,332 s on 16 vCPUs (AMD EPYC).", "rev-vdW-DF2 search for a saddle and its ends in our DFT code, with the learned potential PET-MAD choosing the steps (132 atoms): 17,969 s on 16 vCPUs (AMD EPYC).", "a run of our DFT code that needed more memory (108 atoms): 444 s on 16 vCPUs (AMD EPYC).", "rev-vdW-DF2 single point on a slab in our DFT code, with a search for lower electronic states (108 atoms): 205 s on 32 vCPUs (AMD EPYC).", "r²SCAN+rVV10 single point on a slab in our DFT code, with a search for lower electronic states, 2 runs (108 to 132 atoms): 216 to 464 s each on 16 vCPUs (AMD EPYC).", "optB88-vdW single point on a slab in our DFT code, with a search for lower electronic states, 2 runs (108 to 132 atoms): 85 to 191 s each on 16 vCPUs (AMD EPYC).", "RPBE single point on a slab in our DFT code, with a search for lower electronic states, 2 runs (108 to 132 atoms): 67 to 149 s each on 16 vCPUs (AMD EPYC).", "rev-vdW-DF2 force constants of an adsorbate by finite differences in our DFT code, 4 runs (132 atoms): 1,715 to 2,048 s each on 16 vCPUs (AMD EPYC)."]}